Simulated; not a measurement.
{"formula": "BaSn2O3", "space_group": "Cmcm", "property": "band gap", "method": {"name": "HSE06, without phonons or spin–orbit coupling, but for the values that name the coupling", "program": "dft", "known_error": "In our tests on 31 oxides and halides of Zn, Cd, Ga, In, Ge, Sn or Sb, HSE06's gap was nearly always narrower than the measured one, by 0.55 eV on average."}, "notes": ["HSE06's band edges were sought on its k-mesh, at points where the ground state's bands lie at or near their edges, and where its own levels pointed to a narrower gap. So a place that symmetry doesn't fix is usually taken from those bands, and is only rough.", "The change that spin–orbit coupling makes to the gap is from HSE06 made self-consistent with it.", "Coordinates of k are in the reciprocal axes of the conventional cell."], "caution": "The crystal's structure or ground state is in some doubt; see the notes after the results.", "structure": {"cell": {"a": 6.272, "b": 9.735, "c": 8.184}, "sites": [["Ba", "4c", 0, -0.0011, 0.25], ["Sn", "8f", 0, 0.3369, 0.5047], ["O", "4c", 0, 0.7068, 0.25], ["O", "8e", 0.2829, 0, 0]], "relaxed_in": "r²SCAN", "starting_structure": "a calculated one from the Open Quantum Materials Database"}, "values": {"band_gap_eV": 1.34, "gap_type": "indirect", "valence_top_at": "near k = (0, 0.67, 0)", "conduction_bottom_at": "zone-boundary point k = (0, 1, 0)", "least_direct_gap_eV": 1.53, "least_direct_gap_at": "near k = (0, 0.89, 0)", "band_gap_with_spin_orbit_eV": 1.34, "least_direct_gap_with_spin_orbit_eV": 1.53}, "ground_state": {"method": "r²SCAN", "program": "dft", "energy_above_hull_meV_per_atom": 88, "band_gap_eV": 0.99, "band_gap_with_spin_orbit_eV": 0.99, "magnetic_order": "none"}, "notes_on_the_results": {"notes": ["At their nearest, the two edges' k-points lie 0.22 Å⁻¹ apart.", "The remaining notes are on the crystal's structure and ground state.", "Another structure of this formula, one from OQMD in space group C2/c, lies 5 meV per atom below the crystal."]}, "run_times": {"this_property": ["HSE06 single point with band energies, 2 runs (12 atoms): 10 s (18 k-points, bands at 2 k-points) and 22 s (84 k-points, bands at 3 k-points) on 16 vCPUs (AMD EPYC).", "HSE06+SOC single point with band energies (12 atoms, 18 k-points, bands at 2 k-points): 61 s on 16 vCPUs (AMD EPYC).", "Together these used 25 vCPU-minutes."]}}